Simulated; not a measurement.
{"formula": "Sr2PdIn2Sn4", "space_group": "I4/mmm", "property": "plasma frequency and Fermi velocity", "method": {"name": "r²SCAN", "program": "The DFT code and BoltzTraP2 26.3.1", "known_error": "In our tests on 28 metals, its plasma frequencies missed the measured ones by 13% in the median and were mostly too high, most of all in the magnets Fe and FeSn, at 1.7 and 2.6 times the measured."}, "notes": ["BoltzTraP2 interpolated the bands from 10206 irreducible k-points. The sums over the Fermi surface are at 300 K, without spin–orbit coupling. The plasma frequency is Drude's, unscreened. All electrons are taken to have one mean free path λ, which isn't calculated. Correlations that make electrons heavier are left out."], "values": {"plasma_frequency_eV": 4.51, "rms_fermi_velocity_1e5_m_per_s": 6.88, "resistivity_times_mean_free_path_1e-16_ohm_m2": 18.5, "lowest_plasma_frequency_eV": 3.81, "highest_plasma_frequency_eV": 4.82, "resistivity_times_mean_free_path_along_best_axis_1e-16_ohm_m2": 16.3, "resistivity_times_mean_free_path_along_worst_axis_1e-16_ohm_m2": 25.3}, "structure": {"cell": {"a": 7.106, "c": 9.722}, "sites": [["Sr", "4d", 0, 0.5, 0.25], ["Pd", "2a", 0, 0, 0], ["In", "4e", 0, 0, 0.28], ["Sn", "8h", 0.2726, 0.2726, 0]], "relaxed_in": "r²SCAN", "starting_structure": "a calculated one from the Alexandria database"}, "ground_state": {"method": "r²SCAN", "program": "dft", "energy_above_hull_meV_per_atom": 108, "magnetic_order": "none"}, "notes_on_the_results": {"notes": ["The plasma frequency is 4.82 eV in the ab plane and 3.81 along c, with a root mean square of 4.51. On their own k-mesh, these sums have 0.45 states per eV and atom at the Fermi level.", "The resistivity times λ is 16.3 × 10⁻¹⁶ Ω m² in the ab plane and 25.3 along c, with a harmonic mean of 18.5."]}, "run_times": {"this_property": ["r²SCAN single point with band energies (9 atoms, 192 k-points, bands at 40 k-points): 22 s on 4 vCPUs (AMD EPYC).", "r²SCAN single point with band energies, 17 runs (9 atoms, 192 k-points): from 11 s (bands at 102 k-points) to 58 s (bands at 2,042 k-points) on 16 vCPUs (AMD EPYC), summing to 10 min.", "BoltzTraP2, band interpolation and Boltzmann transport, 5 runs (9 atoms, 4 bands): from 8 s (40 irreducible k-points) to 25 s (1,330 irreducible k-points) on 4 vCPUs, summing to 63 s.", "BoltzTraP2, band interpolation and Boltzmann transport, 2 runs (9 atoms, 4 bands): 57 s (3,610 irreducible k-points) and 10 min (10,206 irreducible k-points) on 32 vCPUs (AMD EPYC).", "Together these used 8.9 vCPU-hours."]}}